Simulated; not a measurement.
{"formula": "MgIn2GeN4", "space_group": "I-42m", "property": "core-level binding energy in X-ray photoemission", "of": {"line": "Ge 3d5/2"}, "method": {"name": "HSE06 without the valence electrons' spin–orbit coupling, with a core electron taken out of one atom in a supercell of 64 atoms, and the valence electrons relaxed (ΔSCF)", "program": "dft", "known_error": "In our tests without moments, this calculation in HSE06 put 15 measured lines of elements past Ti too low by 0.4 to 2.8 eV, so only differences between one element's crystals should be set against measurements."}, "notes": ["The hole leaves the supercell charged. The DFT code adds 0.36 eV for its periodic images, with the electrons' permittivity of 6.0 to 6.2 that it gives in r²SCAN.", "Counted from the valence band's top, an energy tells as much of that top as of the atom's charge, and a spectrum that is counted from the Fermi level would lie higher.", "The energies are the calculation's own, with no measured line to set their scale. In the supercell, the DFT code's search for a lower state of the electrons was off. Satellites, vibrations and surfaces are left out.", "The remaining notes are on the crystal's structure and ground state.", "The gap in r²SCAN is typically 20 to 30% too narrow, by our tests."], "values": {"binding_energy_from_the_valence_band_top_eV": 28.29, "counted_from": "the valence band's top"}, "structure": {"cell": {"a": 4.838, "c": 9.295}, "sites": [["Mg", "2a", 0, 0, 0], ["In", "4d", 0, 0.5, 0.25], ["Ge", "2b", 0, 0, 0.5], ["N", "8i", 0.2295, 0.2295, 0.3891]], "relaxed_in": "r²SCAN", "starting_structure": "a calculated one from the Alexandria database"}, "ground_state": {"method": "r²SCAN", "program": "dft", "energy_above_hull_meV_per_atom": 40, "magnetic_order": "none"}, "notes_on_the_results": {"notes": ["The same calculation in plain r²SCAN gives 29.61 eV. Part of that difference is the core's own, and alike in all of the element's crystals."]}, "run_times": {"this_property": ["HSE06 single point (8 atoms, 128 k-points): 12 s on 16 vCPUs (AMD EPYC).", "r²SCAN DFPT permittivity and Born charges with their ground state (8 atoms, 200 k-points, 8×8×8 k-mesh for the density and further k-points of its own for the field's response): 25 s on 16 vCPUs (AMD EPYC).", "pydefect, image-charge correction: 1 s on 4 vCPUs (Intel Xeon).", "HSE06 ΔSCF core-level binding energy from a ground state and a spin-polarised core-hole run (64 atoms, 16 k-points): 12 min on 32 vCPUs (AMD EPYC).", "r²SCAN single point (8 atoms, 128 k-points): 6 s on 4 vCPUs (Intel Xeon).", "r²SCAN ΔSCF core-level binding energy from a ground state and a spin-polarised core-hole run (64 atoms, 16 k-points): 55 s on 16 vCPUs (AMD EPYC).", "Together these used 6.6 vCPU-hours."]}}